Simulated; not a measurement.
{"formula": "Sr2AgOsO6", "space_group": "P-1", "property": "magnetic ground state among collinear orders", "method": {"name": "r²SCAN", "program": "dft", "known_error": "On oxides and halides that come out as metals without a U in our tests, it told rightly whether a magnet has a net moment or is an antiferromagnet in 25 of 44, and gave moments to 32 of 38 that have no magnetic order. Its competing phases and elements may have used any of our builds. Put on one zero, their energies agreed within 0.13 meV per atom in nine of ten, but about one magnetic run in fifty ended in another state."}, "notes": ["The moments are spins alone, and a site's is that within a sphere whose radius is about 0.4 of its atom's shortest bond. That holds only a third to three quarters of a 4d or 5d ion's spin.", "A label such as Os1 counts that element's sites, in the structure's order.", "The values with spin–orbit coupling rest on a further run, with no atom moved and the spins started along c. All the others leave it out.", "The polarisation is averaged over about 0.1 eV.", "Without a U, r²SCAN can turn an insulating oxide or halide with moments into a metal.", "The magnetic orders were compared without spin–orbit coupling, which is strong on Os, and can change which is lowest.", "r²SCAN can give a metal moments that are too large, or that the real one lacks, and can choose the wrong order."], "caution": "Some of these results are doubtful; see the notes after them.", "values": {"magnetic_order": "ferromagnetic", "kind_of_order_is_decided_in_this_method": true, "net_moment_μB_per_formula_unit": 1.0, "magnetisation_T": 0.085, "site_moments_μB": {"Os1": 0.2, "Os2": 0.68, "O2": 0.06, "O6": 0.08, "O4": 0.04}, "spin_polarisation_at_fermi_level_percent": 100, "whole_band_gap_of_the_insulating_spin_eV": 0.64, "with_spin_orbit": {"sizes_of_spin_moments_μB": {"Os": {"from": 0.19, "to": 0.63}}, "net_spin_moment_μB_per_formula_unit": 0.94}, "without_it_on_the_same_k_points": {"sizes_of_spin_moments_μB": {"Os": {"from": 0.2, "to": 0.68}}, "net_spin_moment_μB_per_formula_unit": 1.0}, "list_of_orders_from_another_structure_or_filling": [{"order": "parallel spins", "energy_meV_per_magnetic_atom": 0}, {"order": "spins opposed in 1/3 of the Os–Os pairs at 5.65 Å and 2/3 at 5.95 Å", "energy_meV_per_magnetic_atom": 16.0}, {"order": "spins opposed in half of the Os–Os pairs at 5.65 Å and 2/3 at 5.95 Å", "energy_meV_per_magnetic_atom": 19.1}, {"order": "spins opposed in 2/3 of the Os–Os pairs at 5.65 Å and 2/3 at 5.95 Å", "energy_meV_per_magnetic_atom": 22}, {"order": "spins opposed in all of the Os–Os pairs at 5.65 Å and none at 5.95 Å", "energy_meV_per_magnetic_atom": 28}]}, "structure": {"cell": {"a": 5.569, "b": 5.853, "c": 10.002, "alpha": 75.43, "beta": 75.6, "gamma": 62.01}, "sites": [["Ag", "2i", 0.2487, 0.2847, 0.2292], ["Sr", "2i", 0.1396, 0.1271, 0.5935], ["Sr", "2i", 0.4125, 0.3363, 0.8506], ["Os", "1a", 0, 0, 0], ["Os", "1h", 0.5, 0.5, 0.5], ["O", "2i", 0.0087, 0.76, 0.1658], ["O", "2i", 0.186, 0.6669, 0.6295], ["O", "2i", 0.2062, 0.1169, 0.0648], ["O", "2i", 0.2844, 0.4429, 0.4058], ["O", "2i", 0.3266, 0.7493, 0.9214], ["O", "2i", 0.4215, 0.844, 0.3831]], "relaxed_in": "r²SCAN", "starting_structure": "a calculated one from the Alexandria database"}, "ground_state": {"method": "r²SCAN", "program": "dft", "energy_above_hull_meV_per_atom": 25}, "notes_on_the_results": {"notes": ["By their coarse meshes of k-points, the list's energies can be several meV off.", "The runs in the list of orders had another structure, spin state or filling of the orbitals than the ground state, so their energies don't measure the coupling of its spins.", "The crystal's relaxation began in space group R3 with 10 atoms in the primitive cell, and didn't keep that symmetry.", "This is the lowest state found from 12 collinear starts. The list's distances and energies, per magnetic atom, are from rougher runs with fewer k-points, on the structure to which parallel spins first relaxed. With the two compared states relaxed and with the full k-points, the best other state (spins opposed in half of the pairs at 5.65 Å and all at 5.95 Å) lies 14.3 meV per magnetic atom higher. The list leaves out the state without moments, which lies at +319. The atoms that count as magnetic here are half of the Os.", "Parallel spins gain 158 meV per magnetic atom on leaving the crystal's symmetry, under which the electrons share a degenerate level's orbitals equally. That comes from filling some of those orbitals rather than others, together with the distortion, and mostly from the filling if the atoms hardly move.", "It is a half-metal, with its gap in the minority spin."]}}